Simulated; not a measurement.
{"formula": "CeH2I3", "space_group": "P-1", "property": "magnetic ordering temperature, exchange couplings and magnons", "method": {"name": "r²SCAN+rVV10 fit to collinear orders' energies, with a classical Monte Carlo", "program": "The DFT code and UppASD 6.0.2", "known_error": "Our tests had too few crystals with such spins to give its error."}, "notes": ["These values belong to the calculated collinear order, which may well not be the real one, and another order would have others.", "The couplings are from the energies of collinear orders, with the relaxed crystal held. 16 runs were made, in cells of up to 24 atoms. The k-meshes have 24 to 48 points.", "The Curie–Weiss temperature is much rougher than an ordering temperature, and can have the wrong sign where couplings compete.", "With the same couplings, quantum spins S would have mean-field and Curie–Weiss temperatures (S + 1)/S times as large as these classical ones.", "An element's sites are numbered as they come in the structure.", "The remaining notes are on the crystal's structure and ground state.", "r²SCAN leaves the 4f electron of trivalent Ce at the Fermi level, which can make an insulator a metal. A partly filled 4f shell has several states in r²SCAN, and a calculation can end in one that is up to 0.1 eV per atom above the lowest.", "r²SCAN+rVV10 can choose the wrong magnetic order, or give one to a crystal that really has none."], "caution": "Some of these results are doubtful; see the notes after them.", "structure": {"cell": {"a": 7.413, "b": 8.093, "c": 7.836, "alpha": 110.22, "beta": 92.29, "gamma": 95.34}, "sites": [["Ce", "1a", 0, 0, 0], ["Ce", "1c", 0, 0.5, 0], ["H", "2i", 0.429, 0.3256, 0.4842], ["H", "2i", 0.4305, 0.304, 0.5693], ["I", "2i", 0.1554, 0.6718, 0.7231], ["I", "2i", 0.1804, 0.8633, 0.2913], ["I", "2i", 0.3291, 0.28, 0.0079]], "relaxed_in": "r²SCAN+rVV10", "starting_structure": "a calculated one from the Alexandria database"}, "values": {"curie_temperature_K": null}, "ground_state": {"method": "r²SCAN+rVV10", "program": "dft", "energy_above_hull_meV_per_atom": 75, "magnetic_order": "ferromagnetic", "kind_of_order_is_decided_in_this_method": false}, "notes_on_the_results": {"notes": ["Because of the f moments of Ce, none of the figures below is given as a value.", "They are fitted to E = −Σ J e·e over pairs of unit vectors, so a positive J favours parallel spins. There are 7 couplings, out to 8.1 Å, which take in those of longer bonds. Of the couplings, 5 are too small to tell from none, and taken as none. The fit has no separate term for one bond within that reach, at 8.09 Å, so its coupling is either missing or taken in by others. The fit misses the energies by 0.01 meV per spin, where those energies span 0.19 meV per spin. The spins are Ce1 1.0 and Ce2 1.0 μB, by the orders' net moments. Spin–orbit coupling is left out, and the functional describes the f moments of Ce badly, so what follows may be far from the truth.", "The chief couplings in meV, each with the first atom's number of such neighbours: Ce1–Ce2 +0.08 (2 at 4.05 Å), −0.02 (2 at 7.47 Å).", "All of one atom's couplings add up to: Ce1 +0.12, Ce2 +0.12 meV.", "Cooled in UppASD, the model ends in a spiral or canted state, 0.03 meV per spin below this order. That gain is 35.9% of the cooled state's energy. In that state the Ce1–Ce2 pairs at 7.47 Å that are parallel in this order have a mean cosine of −1.00.", "In a classical Monte Carlo (UppASD) the cooled state orders at 0.24 K, against 0.72 K in mean field. That state isn't the collinear order that was calculated. In one direction its order has next to no stiffness, since its layers or chains are hardly coupled or since couplings cancel, and a lone layer or chain of such spins never quite orders. So the Monte Carlo's figure is only an estimate: the temperature at which the order spreads across the finite sample that was simulated, or across one of its layers. Whether and where the real crystal orders would depend on its anisotropy and on quantum fluctuations, which are left out. The Curie–Weiss temperature is +0.46 K for these classical spins.", "The remaining notes are on the crystal's structure and ground state.", "The magnetic order is undecided, since the lowest states are too close to rank with confidence.", "Beside the open 4f shell of trivalent Ce, the gap in r²SCAN+rVV10 usually opens at the 4f levels, and one of this size was typically a third of HSE06's in our tests."]}, "run_times": {"this_property": ["r²SCAN+rVV10 single point, 16 runs (spin-polarised): from 26 s (12 atoms, 48 k-points) to 2.2 min (24 atoms, 36 k-points) on 16 vCPUs (Intel Xeon), summing to 15 min.", "UppASD, classical Heisenberg Monte Carlo temperature scan with the model's ground state (2 spins and 4 couplings per cell, supercells of some thousands of spins): 51 s on 16 vCPUs (Intel Xeon).", "Together these used 4.2 vCPU-hours."]}}